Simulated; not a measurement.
{"formula": "SrYPd4In2", "space_group": "P-6m2", "property": "Bader charges", "method": {"name": "r²SCAN, with Bader's analysis of the density", "program": "our DFT code", "known_error": "In our tests on over 100 crystals, our DFT code's and VASP's mean charges of an element differed by 0.01 e in the median, and by about 0.3 e at most, in perchlorates, where our DFT code's match a calculation with all the electrons."}, "notes": ["A Bader charge is not an oxidation state: in a salt it's usually smaller, and in an alloy it also counts how the atoms share the space.", "Our own script averages the atoms' charges, and gives any maximum of the density on a bond between two like atoms of a non-metal or metalloid to those atoms.", "Electrons between the atoms, as in an electride, count as an atom's unless the density has a maximum there."], "structure": {"cell": {"a": 4.601, "c": 9.477}, "sites": [["Sr", "1a", 0, 0, 0], ["Y", "1d", "1/3", "2/3", 0.5], ["Pd", "2g", 0, 0, 0.3442], ["Pd", "2h", "1/3", "2/3", 0.1986], ["In", "2i", "2/3", "1/3", 0.2643]], "relaxed_in": "r²SCAN", "starting_structure": "a calculated one from the Open Quantum Materials Database"}, "values": {"mean_charges_e": {"Sr": 1.38, "Y": 1.77, "Pd": -0.93, "In": 0.28}, "mean_basin_volumes_Å3": {"Sr": 19.6, "Y": 15.4, "Pd": 23.6, "In": 22.1}}, "ground_state": {"method": "r²SCAN", "program": "our DFT code", "energy_above_hull_meV_per_atom": 21, "magnetic_order": "none"}, "run_times": {"this_property": ["Our DFT code, r²SCAN single point with Bader charges (8 atoms, 726 k-points): 31 s on 4 vCPUs (AMD EPYC)."]}}